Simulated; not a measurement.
{"formula": "TiMo3", "space_group": "Immm", "property": "plasma frequency and Fermi velocity", "method": {"name": "r²SCAN", "program": "The DFT code and BoltzTraP2 26.3.1", "known_error": "In our tests on 28 metals, its plasma frequencies missed the measured ones by 13% in the median and were mostly too high, most of all in the magnets Fe and FeSn, at 1.7 and 2.6 times the measured."}, "notes": ["BoltzTraP2 interpolated the bands from 1455 irreducible k-points. The sums over the Fermi surface are at 300 K, without spin–orbit coupling. The plasma frequency is Drude's, unscreened. All electrons are taken to have one mean free path λ, which isn't calculated. Correlations that make electrons heavier are left out."], "values": {"plasma_frequency_eV": 6.05, "rms_fermi_velocity_1e5_m_per_s": 5.87, "resistivity_times_mean_free_path_1e-16_ohm_m2": 8.84, "lowest_plasma_frequency_eV": 5.16, "highest_plasma_frequency_eV": 6.66, "resistivity_times_mean_free_path_along_best_axis_1e-16_ohm_m2": 7.41, "resistivity_times_mean_free_path_along_worst_axis_1e-16_ohm_m2": 11.5}, "structure": {"cell": {"a": 3.159, "b": 4.413, "c": 8.959}, "sites": [["Ti", "2a", 0, 0, 0], ["Mo", "2c", 0.5, 0.5, 0], ["Mo", "4j", 0.5, 0, 0.2569]], "relaxed_in": "r²SCAN", "starting_structure": "a calculated one from the Materials Project"}, "ground_state": {"method": "r²SCAN", "program": "dft", "energy_above_hull_meV_per_atom": 7, "magnetic_order": "none"}, "notes_on_the_results": {"notes": ["The plasma frequency is 6.66 eV along a, 6.22 along b and 5.16 along c, with a root mean square of 6.05.", "The resistivity times λ is 7.41 × 10⁻¹⁶ Ω m² along a, 8.52 along b and 11.5 along c, with a harmonic mean of 8.84."]}, "run_times": {"this_property": ["r²SCAN single point with band energies, 4 runs (4 atoms, 800 k-points): from 11 s (bands at 210 k-points) to 16 s (bands at 520 k-points) on 4 vCPUs (AMD EPYC), summing to 49 s.", "r²SCAN single point with band energies (4 atoms, 800 k-points, bands at 1,455 k-points): 10 s on 16 vCPUs (AMD EPYC).", "BoltzTraP2, band interpolation and Boltzmann transport, 3 runs (4 atoms, 5 bands): from 10 s (210 irreducible k-points) to 17 s (1,455 irreducible k-points) on 4 vCPUs (AMD EPYC), summing to 37 s.", "Together these used 8.4 vCPU-minutes."]}}